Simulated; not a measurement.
{"formula": "Ta4Ru5In", "space_group": "P4/mmm", "property": "relaxed structure and formation energy", "method": {"name": "r²SCAN", "program": "dft", "known_error": "On alloys and other crystals with few anions or none in our tests, it missed measured formation enthalpies by 0.05 eV per atom and volumes by 1.5% on average. Its competing phases and elements may have used any of our builds. Put on one zero, their energies agreed within 0.13 meV per atom in nine of ten, but about one magnetic run in fifty ended in another state."}, "notes": ["A learned potential took the relaxation's first steps, and DFT finished it. No distortion of lower symmetry was looked for, except any that an order of spins or orbitals brings, so the crystal may be unstable against one.", "The values with spin–orbit coupling rest on a further run, with no atom moved and the spins started along c. All the others leave it out.", "The hull is built from a list of measured and predicted phases of these elements, in the same method. Most of those were relaxed by a learned potential and then loosely by DFT, which in a few left the potential's cell as it was.", "In our tests the cohesive energies of 22 transition metals missed by 0.4 eV per atom on average, and a compound carries its elements' errors in proportion.", "The states at the Fermi level are averaged over about 0.1 eV.", "A label such as Ta1 counts that element's sites, in the structure's order.", "The formation energy is relative to bcc Ta, hcp Ru and tetragonal In.", "Our list of phases has no other structure of this formula, so none was compared.", "The magnetic orders were compared without spin–orbit coupling, which is strong on Ru, and can change which is lowest.", "r²SCAN can give a metal moments that are too large, or that the real one lacks, and can choose the wrong order."], "caution": "Some of these results are doubtful; see the notes after them.", "values": {"formation_energy_eV_per_atom": -0.37, "energy_above_hull_meV_per_atom": 60, "cohesive_energy_eV_per_atom": 6.94, "band_gap_eV": 0.0, "states_at_fermi_level_per_eV_per_atom": 0.75, "unenhanced_sommerfeld_coefficient_mJ_per_K2_per_mol_of_atoms": 1.77, "density_g_per_cm3": 14.03, "volume_Å3_per_atom": 15.91, "magnetic_order": "ferromagnetic", "kind_of_order_is_decided_in_this_method": false, "net_moment_μB_per_formula_unit": 1.57, "formation_energy_with_spin_orbit_eV_per_atom": -0.379, "band_gap_with_spin_orbit_eV": 0.0, "states_at_fermi_level_with_spin_orbit_per_eV_per_atom": 0.78, "dimensions_of_bonding": 3, "is_polar": false, "nearest_neighbours_Å": {"Ta–Ru": 2.68, "Ru–In": 2.83}, "neighbours": {"Ta1": "8 Ru (4 at 2.73 and 4 at 2.74 Å) and 6 Ta (1 at 3.11, 1 at 3.14 and 4 at 3.18 Å)", "Ta2": "8 Ru (4 at 2.68 and 4 at 2.75 Å), 5 Ta (1 at 3.14 and 4 at 3.18 Å) and 1 In at 3.17 Å", "Ru1": "8 Ta at 2.73 Å and 6 Ru (2 at 3.11 and 4 at 3.18 Å)", "Ru2": "8 Ta (4 at 2.74 and 4 at 2.75 Å) and 6 Ru (1 at 3.02, 1 at 3.11 and 4 at 3.18 Å)", "Ru3": "4 Ta at 2.68 Å, 4 In at 2.83 Å and 5 Ru (1 at 3.02 and 4 at 3.18 Å)", "In": "8 Ru at 2.83 Å, 2 Ta at 3.17 Å and 4 In at 3.18 Å"}, "lowest_mixture_of_other_formulas": [{"formula": "TaRu", "space_group": "P2/m", "share_of_atoms": 0.6, "formation_energy_eV_per_atom": -0.429, "structure_is_from": "our own calculations"}, {"formula": "Ru2TaIn", "space_group": "Fm-3m", "share_of_atoms": 0.4, "formation_energy_eV_per_atom": -0.432, "structure_is_from": "the Materials Project"}], "energy_above_that_mixture_meV_per_atom": 60}, "structure": {"cell": {"a": 3.182, "c": 15.712}, "sites": [["Ta", "2g", 0, 0, 0.0988], ["Ta", "2g", 0, 0, 0.2984], ["Ru", "1c", 0.5, 0.5, 0], ["Ru", "2h", 0.5, 0.5, 0.1982], ["Ru", "2h", 0.5, 0.5, 0.3906], ["In", "1b", 0, 0, 0.5]], "relaxed_in": "r²SCAN", "before_relaxation": {"source": "a calculated one from the Alexandria database", "space_group": "P4/mmm", "cell": {"a": 3.217, "c": 15.675}, "sites": [["Ta", "2g", 0, 0, 0.0989], ["Ta", "2g", 0, 0, 0.2976], ["Ru", "1c", 0.5, 0.5, 0], ["Ru", "2h", 0.5, 0.5, 0.1962], ["Ru", "2h", 0.5, 0.5, 0.3895], ["In", "1b", 0, 0, 0.5]]}}, "notes_on_the_results": {"notes": ["The magnetic order is undecided, since the lowest states are too close to rank with confidence."]}, "run_times": {"relaxation_and_ground_state": ["The learned potential PET-MAD, first guess at the structure, which DFT may not use (10 atoms): 18 s on 4 vCPUs (AMD EPYC).", "r²SCAN single point, 5 runs (10 atoms): from 9 s (256 k-points, light settings) to 24 s (256 k-points, spin-polarised, light settings) on 4 vCPUs (AMD EPYC), summing to 78 s.", "r²SCAN single point, 11 runs (spin-polarised): from 13 s (20 atoms, 128 k-points, light settings) to 49 s (40 atoms, 64 k-points, light settings) on 16 vCPUs (AMD EPYC), summing to 4.2 min.", "r²SCAN relaxation, 3 runs (spin-polarised): from 17 s (10 atoms, 288 k-points, 5 steps) to 72 s (20 atoms, 288 k-points, 5 steps) on 16 vCPUs (AMD EPYC), summing to 1.9 min.", "r²SCAN single point, 3 runs (20 atoms, 128 k-points, spin-polarised, light settings): 45 to 49 s each on 16 vCPUs (AMD EPYC), summing to 2.4 min.", "r²SCAN single point with band energies (10 atoms, 576 k-points, bands at 162 k-points, spin-polarised): 11 s on 16 vCPUs (AMD EPYC).", "r²SCAN single point with density of states (10 atoms, 162 k-points, 1,296-point k-mesh for the density of states, spin-polarised): 16 s on 16 vCPUs (AMD EPYC).", "r²SCAN+SOC single point with density of states (10 atoms, 162 k-points, 1,296-point k-mesh for the density of states): 48 s on 16 vCPUs (AMD EPYC).", "Together these used 2.7 vCPU-hours."]}}